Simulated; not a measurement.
{"material": "amorphous SiO₂/largely crystalline HfO₂ with an oxide layer of 75% Ac and 25% Pb", "family": "dipole layers between amorphous silica and largely crystalline hafnia", "design": {"dopant": "Pb", "codopant": "Ac", "share": 75}, "added_cations_1e14_per_cm2": {"Ac": 5.44, "Pb": 1.81}, "method": "Learned potentials made this structure. NEP89 quenched the two films, and PET-MAD relaxed them, and then, with every mass set to 25 u, melted the middle of the stack at 5000 K, held it at 3200 K for 4.5 ps, cooled it to 1400 K in 9 ps and then to 100 K, and relaxed it. r²SCAN at 500 eV (PAW, Γ point, dipole correction) then relaxed it for up to 12 steps, towards 0.12 eV/Å. Atoms tagged 0 stayed where the potentials put them, and those tagged 2 moved as one body. The undoped stacks' and crystalline oxides' values were calculated beforehand in the DFT code, with the same PAW files. A threshold shift is the vacuum step of a blank, which is the same stack with a layer of HfO₂, less this stack's.", "check_against_measurements": "This method missed its check: for six elements, differences between mean shifts were 0.32 V off, where 0.25 was allowed and predicting no change gives 0.44. That supports a large change's direction, and not its size. The other quantities are unchecked. No measured shift was compared for Ac. No measured shift was compared for Pb.", "limits": "There is no silicon channel, gate metal or fixed charge, and the layer was put at the interface by hand. The potentials have no explicit long-range electrostatics. PET-MAD's energies favour large dipoles more than r²SCAN's do, so it probably exaggerates differences between layers. The slab's free faces can set its gap. The melt's height is fixed by an assumed volume for each oxide, which the added thickness mostly repeats.", "note": "This is one small glass. Its step scatters from glass to glass by 0.6 to 1.2 V, depending on the layer, so only the mean of many is a prediction. A state's shares are as the DFT code divides it among the atoms, and another division would give other shares.", "zero_of_the_shifts": "The blank only adds HfO₂ to HfO₂, which should shift nothing, yet its vacuum step lies 0.26 ± 0.05 V from that of the stack with no layer, for an unknown cause. So the zero of these shifts is unsure by about that much, and those from the blank were mostly more negative than the measured ones.", "threshold_shift_of_all_cells_V": {"mean": -0.815, "standard_error": 0.072, "cells": 127, "mean_from_the_stack_with_no_layer": -0.549}, "r2SCAN": {"vacuum_step_hafnia_less_silica_eV": -0.027, "slab_gap_eV": 3.477, "highest_filled_state_shares": {"Si": 0.01, "O": 0.74, "Hf": 0.01, "Pb": 0.21, "Ac": 0.03}, "lowest_empty_state_shares": {"Si": 0.04, "O": 0.48, "Hf": 0.01, "Pb": 0.34, "Ac": 0.13}, "threshold_shift_V": -1.452, "largest_force_left_eV_per_angstrom": 0.423, "dopants": {"Ac": {"effective_coordination_number": 5.49, "oxygen_bond_angstrom": 2.52, "share_of_its_oxygens_on_Si": 0.6, "share_of_its_oxygens_on_Hf": 0.43}, "Pb": {"effective_coordination_number": 3.53, "oxygen_bond_angstrom": 2.389, "share_of_its_oxygens_on_Si": 0.71, "share_of_its_oxygens_on_Hf": 0.14}}, "Si_O_Si_bridges": 40, "oxygens_on_one_Si": 16, "O_O_bonds": 0}, "structure_from_the_learned_potentials": {"cell_angstrom": [10.5, 10.5, 30.0], "elements": "Si O Si O O O O O O Si O O Si O O O Si O O O Si O O O Si O O O O O Si O Si Si Si Si Si Si O O O O O Si Si O O O Si O O Si O Si Si O O Si O Si O O O O Si O O O O O Si O O Hf O O O O O O O O Hf Hf O Hf O O Hf O O O O O O O O O Hf Hf Hf Hf Hf Hf Hf O Hf O O O O O Hf Hf Hf Hf O O O Hf O O O Hf O O O Hf O O O O O Hf Hf O O O O Hf O Hf O O O Pb O O O O O O O O Ac Pb O Ac Ac O Ac Ac Ac", "tags": "0010100110000100011111110000010100001110001101101101011001100100011011102112212211121121212121122212121112211112112122112222112222121221121212211111111111111111111", "positions_angstrom": [[4.132, 8.754, 5.976], [2.688, 8.373, 5.275], [1.979, 8.691, 15.707], [7.721, 10.191, 6.338], [1.139, 8.634, 17.103], [3.812, 10.216, 6.584], [1.936, 1.716, 6.095], [6.551, 3.348, 15.33], [5.822, 9.239, 10.672], [5.612, 3.394, 6.688], [0.353, 2.418, 8.185], [10.269, 0.332, 6.691], [8.254, 7.881, 8.512], [1.974, 1.363, 10.687], [8.756, 3.938, 7.947], [3.432, 5.638, 8.395], [9.342, 2.672, 8.778], [9.951, 0.982, 11.699], [5.87, 5.912, 14.981], [4.512, 4.486, 10.503], [6.898, 4.941, 15.764], [6.958, 5.429, 9.769], [6.656, 3.15, 10.687], [9.265, 2.929, 10.349], [0.407, 1.832, 6.646], [3.043, 1.366, 8.364], [9.001, 9.326, 8.495], [4.945, 4.82, 6.265], [0.233, 7.231, 5.596], [1.286, 6.239, 9.906], [9.237, 6.753, 6.034], [3.65, 7.424, 10.044], [8.638, 3.799, 6.32], [2.546, 6.866, 9.02], [3.883, 5.871, 6.84], [1.753, 7.31, 6.122], [0.41, 6.411, 11.344], [5.892, 1.951, 11.421], [3.272, 9.763, 10.283], [9.83, 2.774, 5.819], [2.514, 5.866, 5.944], [5.71, 3.415, 8.292], [4.709, 1.425, 10.42], [1.021, 1.132, 12.091], [7.04, 8.724, 6.118], [6.997, 6.6, 12.206], [1.402, 5.004, 16.605], [8.46, 1.379, 8.3], [5.89, 4.2, 9.726], [7.337, 1.154, 11.759], [4.424, 7.41, 6.864], [0.327, 8.931, 13.148], [5.634, 8.903, 5.314], [7.834, 6.266, 10.872], [8.79, 2.128, 11.743], [9.16, 6.843, 7.657], [8.917, 5.226, 5.607], [3.304, 0.793, 9.888], [8.098, 7.652, 10.08], [3.354, 1.25, 6.796], [6.888, 8.104, 7.64], [1.188, 5.362, 12.296], [7.098, 3.296, 6.023], [4.581, 2.198, 6.284], [8.854, 0.055, 7.45], [1.309, 10.221, 12.802], [4.389, 8.182, 12.453], [1.863, 7.658, 7.741], [9.263, 9.186, 13.33], [1.375, 2.56, 12.748], [4.351, 8.663, 10.885], [8.114, 7.74, 5.372], [9.13, 1.498, 24.671], [6.799, 5.163, 19.367], [10.487, 2.272, 15.648], [6.321, 1.495, 24.721], [9.13, 5.0, 24.669], [5.846, 6.983, 20.018], [1.391, 3.247, 22.91], [3.886, 8.496, 24.672], [2.978, 8.442, 20.944], [5.086, 2.358, 12.749], [3.981, 6.563, 20.588], [10.425, 10.245, 24.298], [2.704, 5.07, 21.126], [3.493, 3.26, 20.506], [3.881, 1.503, 24.667], [4.842, 1.767, 20.062], [7.758, 1.497, 23.198], [8.191, 10.246, 19.022], [3.922, 6.746, 22.712], [3.612, 2.671, 15.615], [9.136, 8.498, 24.672], [6.398, 5.01, 17.341], [0.491, 6.652, 19.046], [3.878, 5.0, 24.673], [6.32, 4.996, 24.723], [3.916, 3.254, 22.712], [9.238, 3.166, 20.492], [5.175, 6.747, 24.298], [9.564, 6.703, 20.567], [2.509, 4.998, 23.196], [0.878, 4.739, 18.536], [1.687, 8.328, 18.976], [7.073, 8.423, 19.206], [6.641, 3.247, 22.909], [10.428, 6.747, 24.294], [3.278, 7.693, 15.857], [7.959, 5.032, 21.048], [10.34, 1.515, 20.301], [2.608, 1.474, 21.098], [9.167, 3.246, 22.715], [6.628, 1.21, 19.427], [5.205, 2.062, 14.707], [7.758, 4.997, 23.198], [3.796, 10.408, 20.529], [9.17, 10.245, 22.714], [1.071, 4.998, 24.72], [7.886, 1.416, 21.101], [9.424, 10.316, 20.651], [1.07, 1.496, 24.725], [6.327, 8.498, 24.724], [6.644, 10.246, 22.906], [5.17, 3.247, 24.296], [9.892, 3.472, 18.412], [8.176, 8.457, 21.066], [6.646, 6.748, 22.912], [5.178, 10.245, 24.296], [1.394, 10.247, 22.91], [3.92, 10.244, 22.715], [7.493, 3.14, 19.216], [9.17, 6.748, 22.712], [0.505, 7.919, 11.846], [2.513, 8.498, 23.198], [2.507, 1.498, 23.199], [4.95, 4.654, 19.968], [2.548, 3.667, 18.797], [1.397, 6.749, 22.904], [0.183, 8.774, 20.3], [10.421, 3.246, 24.298], [2.98, 9.978, 18.772], [7.762, 8.497, 23.199], [1.077, 8.496, 24.721], [5.652, 9.852, 19.824], [9.39, 5.809, 11.184], [1.872, 1.605, 16.755], [6.324, 8.219, 17.435], [5.812, 0.19, 14.66], [8.506, 4.858, 15.659], [3.151, 6.851, 18.761], [1.032, 8.233, 14.443], [8.248, 6.682, 19.044], [8.837, 3.08, 12.994], [2.6, 10.193, 15.576], [2.294, 3.87, 10.794], [4.9, 6.008, 12.87], [6.33, 1.186, 17.454], [0.044, 4.198, 14.349], [4.816, 9.743, 16.769], [10.446, 4.795, 20.572], [6.97, 9.243, 12.761], [3.746, 5.524, 16.759], [8.464, 2.403, 16.817]]}, "structure_after_r2SCAN": {"cell_angstrom": [10.5, 10.5, 30.0], "elements": "Si O Si O O O O O O Si O O Si O O O Si O O O Si O O O Si O O O O O Si O Si Si Si Si Si Si O O O O O Si Si O O O Si O O Si O Si Si O O Si O Si O O O O Si O O O O O Si O O Hf O O O O O O O O Hf Hf O Hf O O Hf O O O O O O O O O Hf Hf Hf Hf Hf Hf Hf O Hf O O O O O Hf Hf Hf Hf O O O Hf O O O Hf O O O Hf O O O O O Hf Hf O O O O Hf O Hf O O O Pb O O O O O O O O Ac Pb O Ac Ac O Ac Ac Ac", "tags": "0010100110000100011111110000010100001110001101101101011001100100011011102112212211121121212121122212121112211112112122112222112222121221121212211111111111111111111", "positions_angstrom": [[4.132, 8.754, 5.976], [2.688, 8.373, 5.275], [2.315, 7.849, 15.345], [7.721, 10.191, 6.338], [1.607, 7.518, 16.776], [3.812, 10.216, 6.584], [1.936, 1.716, 6.095], [6.772, 2.435, 15.138], [5.939, 8.977, 10.429], [5.612, 3.394, 6.688], [0.353, 2.418, 8.185], [10.269, 0.332, 6.691], [8.254, 7.881, 8.512], [2.343, 1.175, 10.749], [8.756, 3.938, 7.947], [3.432, 5.638, 8.395], [9.342, 2.672, 8.778], [10.254, 0.763, 11.399], [5.965, 4.918, 14.777], [4.436, 4.27, 10.513], [7.04, 4.035, 15.59], [6.874, 5.358, 9.786], [6.699, 3.042, 10.677], [9.391, 2.864, 10.347], [0.407, 1.832, 6.646], [3.043, 1.366, 8.364], [9.001, 9.326, 8.495], [4.945, 4.82, 6.265], [0.233, 7.231, 5.596], [1.249, 6.159, 9.792], [9.237, 6.753, 6.034], [3.598, 7.276, 10.145], [8.638, 3.799, 6.32], [2.546, 6.866, 9.02], [3.883, 5.871, 6.84], [1.753, 7.31, 6.122], [0.398, 6.268, 11.251], [6.139, 1.631, 11.158], [3.452, 9.59, 9.943], [9.83, 2.774, 5.819], [2.514, 5.866, 5.944], [5.71, 3.415, 8.292], [5.032, 1.183, 10.048], [1.255, 0.918, 12.026], [7.04, 8.724, 6.118], [7.056, 6.485, 12.212], [1.591, 4.086, 16.46], [8.46, 1.379, 8.3], [5.849, 4.092, 9.784], [7.623, 0.893, 11.355], [4.424, 7.41, 6.864], [0.467, 8.731, 13.065], [5.634, 8.903, 5.314], [7.83, 6.144, 10.852], [9.027, 1.825, 11.617], [9.16, 6.843, 7.657], [8.917, 5.226, 5.607], [3.533, 0.652, 9.766], [8.147, 7.54, 10.057], [3.354, 1.25, 6.796], [6.888, 8.104, 7.64], [1.187, 5.195, 12.161], [7.098, 3.296, 6.023], [4.581, 2.198, 6.284], [8.854, 0.055, 7.45], [1.495, 10.016, 12.782], [4.489, 8.245, 12.372], [1.863, 7.658, 7.741], [9.468, 9.125, 13.395], [1.493, 2.386, 12.639], [4.457, 8.539, 10.769], [8.114, 7.74, 5.372], [9.436, 0.436, 24.392], [7.072, 4.124, 19.122], [10.791, 1.594, 15.291], [6.627, 0.434, 24.442], [9.437, 3.938, 24.39], [6.125, 5.966, 19.704], [1.697, 2.185, 22.631], [4.192, 7.434, 24.393], [3.275, 7.386, 20.676], [5.329, 1.629, 12.525], [4.285, 5.503, 20.318], [10.731, 9.183, 24.019], [2.971, 4.011, 20.835], [3.816, 2.203, 20.236], [4.187, 0.441, 24.388], [5.168, 0.714, 19.833], [8.064, 0.435, 22.919], [8.493, 9.219, 18.751], [4.228, 5.684, 22.434], [3.785, 1.993, 15.42], [9.442, 7.436, 24.393], [6.485, 4.042, 17.156], [0.79, 5.629, 18.827], [4.184, 3.938, 24.394], [6.626, 3.934, 24.444], [4.222, 2.192, 22.433], [9.54, 2.108, 20.2], [5.481, 5.685, 24.019], [9.831, 5.674, 20.286], [2.815, 3.936, 22.917], [1.199, 3.694, 18.387], [2.01, 7.288, 18.7], [7.374, 7.38, 18.876], [6.947, 2.185, 22.63], [10.734, 5.685, 24.015], [3.531, 6.738, 15.146], [8.254, 3.986, 20.786], [10.664, 0.464, 20.138], [2.924, 0.424, 20.826], [9.473, 2.184, 22.436], [6.951, 0.192, 19.148], [5.338, 1.31, 14.472], [8.064, 3.935, 22.919], [4.112, 9.362, 20.254], [9.476, 9.184, 22.435], [1.377, 3.936, 24.44], [8.185, 0.387, 20.828], [9.718, 9.273, 20.377], [1.376, 0.434, 24.446], [6.633, 7.436, 24.445], [6.95, 9.184, 22.627], [5.476, 2.185, 24.017], [10.274, 2.357, 18.18], [8.468, 7.402, 20.783], [6.952, 5.686, 22.632], [5.484, 9.183, 24.017], [1.7, 9.186, 22.631], [4.226, 9.182, 22.436], [7.816, 2.125, 18.91], [9.476, 5.686, 22.433], [0.456, 7.804, 11.692], [2.819, 7.436, 22.919], [2.813, 0.436, 22.92], [5.286, 3.613, 19.866], [2.906, 2.632, 18.509], [1.703, 5.687, 22.625], [0.481, 7.77, 19.994], [10.727, 2.184, 24.019], [3.235, 8.976, 18.538], [8.068, 7.435, 22.92], [1.383, 7.434, 24.442], [5.926, 8.821, 19.43], [9.384, 5.653, 11.085], [2.05, 0.828, 16.442], [6.689, 7.267, 17.091], [6.012, -0.512, 14.495], [8.644, 4.034, 15.601], [3.45, 5.809, 18.505], [1.183, 7.776, 14.169], [8.538, 5.622, 18.758], [8.997, 2.596, 12.974], [2.976, 9.327, 15.4], [2.183, 3.706, 10.547], [4.718, 6.032, 12.985], [6.617, 0.238, 17.215], [0.235, 3.798, 14.315], [5.129, 8.871, 16.596], [10.722, 3.757, 20.33], [7.198, 8.979, 12.529], [3.972, 4.509, 16.442], [8.748, 1.441, 16.423]]}, "run_times": ["melt and quench of 2 cells with the learned potential PET-MAD, 64 runs (163 atoms): 2,033 to 6,212 s each on 4 vCPUs (AMD EPYC, Intel Xeon).", "r²SCAN relaxation, 128 runs (163 atoms): 341 to 1,994 s each on 16 vCPUs (AMD EPYC, Intel Xeon).", "HSE06 single point, 4 runs (163 atoms): 802 to 1,280 s each on 16 vCPUs (AMD EPYC, Intel Xeon)."]}